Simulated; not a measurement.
{"formula": "Cu2HgGeS4", "space_group": "Pmn2_1", "property": "point defect", "of": {"defect": "S vacancy", "site": ["S", "2a", 0, 0.3432, 0.091]}, "method": {"name": "DD-RSH-CAM supercell at one k-point, with the atoms held where r²SCAN left them after a search in PBEsol, and corrected for its size", "program": "VASP 6.6.1, with our DFT code for the band gap and the permittivities, and pydefect 0.10.1 for the correction", "known_error": "Seven anion vacancies' levels were 0.2 eV from measured ones on average."}, "notes": ["Those differ slightly, which adds to the error of any difference between the runs, and can by itself fail a check.", "Charges from +2 to −2 were calculated, in a supercell of 64 atoms whose images lie 11.9 Å apart. There, at one mean-value k-point, away from Γ, VASP relaxed 14 defect structures with PBEsol, and then, with r²SCAN, the best at each charge that the defect held. A relaxation stops, often at its first step in the second functional, once it is predicted to gain under 4 meV more in the first or 8 meV in the second, and that gain is counted. One that runs out of steps may have up to 50 meV left. The size correction (after Kumagai and Oba) uses a static permittivity of 11.6 to 15.2 by axis, from our DFT code's perturbation theory with r²SCAN. That functional gives this crystal a direct gap of only 0.36 eV, so the permittivity is a rough one, from a coarse k-mesh that avoids the points of high symmetry. Of three sites it is on the one that is lowest at a charge of +2, by 0.01 and 0.18 eV in PBEsol. Its other charges were started only there, and on another site its levels may differ.", "Only the nearest neighbours are listed, so longer bonds may be left out.", "The remaining notes are on the crystal's structure and ground state.", "r²SCAN puts Cu's and Ag's filled d levels too high, so such a compound's gap is typically 0.6 to 1.1 eV too narrow, and can close."], "caution": "Some of these results are doubtful; see the notes after them.", "values": {"host_band_gap_eV": 1.59, "stable_charges": [0, -1], "transition_levels": [{"charges": "0/-1", "above_valence_band_eV": 1.56, "below_conduction_band_eV": 0.03}]}, "structure": {"cell": {"a": 7.704, "b": 6.544, "c": 6.316}, "sites": [["Cu", "4b", 0.2495, 0.1698, 0], ["Hg", "2a", 0, 0.3448, 0.4947], ["Ge", "2a", 0, 0.6776, 0.0033], ["S", "2a", 0, 0.3432, 0.091], ["S", "2a", 0, 0.7088, 0.6479], ["S", "4b", 0.2297, 0.8446, 0.1382]], "relaxed_in": "r²SCAN", "starting_structure": "a calculated one from the Materials Project"}, "ground_state": {"method": "r²SCAN", "program": "our DFT code", "energy_above_hull_meV_per_atom": 1, "magnetic_order": "none"}, "notes_on_the_results": {"notes": ["VASP then ran DD-RSH-CAM on three of the defect's structures and on the perfect cell, with the atoms held. Those are the states that were stable in r²SCAN or might become so, and the hybrid hasn't tested any other charge. The valence-band top is the perfect cell's highest level, moved by r²SCAN's step from its k-point to the true top, and the gap of 1.6 eV is DD-RSH-CAM's by our DFT code. These values leave out spin–orbit coupling, which narrows the ground state's gap by 0.02 eV. DD-RSH-CAM's share of exact exchange falls from 100% at short range to 10% at long range, which is the inverse of the crystal's electronic permittivity, and is half way between at 0.4 Å. In our tests DD-RSH-CAM gives Cu₂O its measured gap, but makes those of CuCl, CuBr and CuI 0.5 to 0.8 eV too wide.", "As the Fermi level rises through the gap, the defect's charge goes from 0 to −1. (0/−1) lies 1.56 eV above the valence-band top and 0.03 eV below the conduction-band bottom. No positive state was found to be stable in the gap.", "Counting from the valence-band top, the study from r²SCAN's energies, in HSE06's gap of 1.2 eV, has (0/−1) at 1.01 eV. That puts (0/−1) 0.18 eV below HSE06's conduction-band bottom.", "At a charge of 0, one Hg atom nearby moves 1.0 Å towards the site, and then has 1 Ge at 2.70 Å and 3 S at 2.86 to 2.96 Å. At a charge of −1, with one unpaired electron and 53% of the atoms' spin on one Hg, one Ge and one S, one Hg atom nearby moves 1.9 Å towards the site, and then has 2 Cu at 2.79 Å, 1 Ge at 2.85 Å and 2 S at 3.31 Å.", "At a charge of 0, DD-RSH-CAM leaves a force of 0.7 eV/Å, net of any in the perfect cell, on an atom, so that state might gain up to some tenths of an eV by relaxing.", "The level (0/−1) lies so near the conduction-band bottom that the charge −1 may not be stable.", "Another form of this crystal is 2 meV per atom lower, so this one may be unstable to a distortion that this supercell can't hold."]}, "run_times": {"this_property": ["Our DFT code, r²SCAN DFPT permittivity and Born charges with their ground state (16 atoms, 120 k-points, further k-points of its own for the field's response): 2.3 min on 16 vCPUs (AMD EPYC).", "Our DFT code, RPA@r²SCAN dielectric matrix at one q-point with its ground state (16 atoms, 2 k-points, 1,328 empty bands, 150 eV screening cutoff): 35 s on 16 vCPUs (AMD EPYC).", "Our DFT code, DD-RSH-CAM single point (16 atoms, 54 k-points): 4.4 min on 16 vCPUs (AMD EPYC).", "Our DFT code, DD-RSH-CAM's screened stand-in single point with band energies (16 atoms, 54 k-points, bands at 1 k-point): 3.9 min on 16 vCPUs (AMD EPYC).", "Our DFT code, r²SCAN single point (16 atoms, 36 k-points): 14 s on 4 vCPUs (AMD EPYC).", "Our DFT code, HSE06 single point with band energies (16 atoms, 54 k-points, bands at 1 k-point): 3.7 min on 16 vCPUs (AMD EPYC).", "Our DFT code, r²SCAN single point with band energies (16 atoms, 64 k-points, bands at 4 k-points): 24 s on 4 vCPUs (AMD EPYC).", "Our DFT code, r²SCAN DFPT permittivity and Born charges with their ground state (16 atoms, 36 k-points): 5.1 min on 16 vCPUs (AMD EPYC).", "Our DFT code, r²SCAN DFPT Γ-point phonons with their ground state (16 atoms, 36 k-points): 39 min on 16 vCPUs (AMD EPYC).", "pydefect, finite-size charge corrections, 15 runs: 1 to 4 s each on 4 vCPUs, summing to 39 s.", "Its runs, timed or not, include those on the perfect crystal, and the semilocal search for the defect's structures."]}}